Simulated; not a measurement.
{"formula": "BaF2", "space_group": "Fm-3m", "property": "point defect", "of": {"defect": "interstitial Li"}, "method": {"name": "DD-RSH-CAM supercell at one k-point, with the atoms held where r²SCAN left them after a search in PBEsol, and corrected for its size", "program": "VASP 6.6.1, with our DFT code for the band gap and the permittivities, and pydefect 0.10.1 for the correction", "known_error": "This sort of defect wasn't checked systematically, but donors' levels deeper than 0.1 eV were 0.4 eV from measured ones on average, and anion vacancies' 0.2 eV."}, "notes": ["Charges from +1 to −1 were calculated, in a supercell of 48 atoms whose images lie 10.7 Å apart. There, at one mean-value k-point, away from Γ, VASP relaxed six defect structures with PBEsol, and then, with r²SCAN, the best at each charge that the defect held. A relaxation stops, often at its first step in the second functional, once it is predicted to gain under 4 meV more in the first or 8 meV in the second, and that gain is counted. One that runs out of steps may have up to 50 meV left. The size correction (after Kumagai and Oba) uses a static permittivity of 7.7.", "Only its likeliest places were calculated, so a lower one may have been missed. Only the nearest neighbours are listed, so longer bonds may be left out.", "In our tests on seven alkali halides, DD-RSH-CAM's gap was within 0.45 eV of the measured one in five, and 0.8 and 1.3 eV too wide in the two fluorides. So this gap may be too wide, and levels may lie nearer one edge or both than is given.", "The remaining notes are on the crystal's structure and ground state.", "The gap of a halide in r²SCAN is typically 25 to 35% too narrow, by our tests."], "caution": "Some of these results are doubtful; see the notes after them.", "values": {"host_band_gap_eV": 12.46, "stable_charges": [1, 0], "further_charges_may_be_stable": true, "transition_levels": [{"charges": "+1/0", "above_valence_band_eV": 10.6, "below_conduction_band_eV": 1.86}]}, "structure": {"cell": {"a": 6.194}, "sites": [["Ba", "4a", 0, 0, 0], ["F", "8c", 0.25, 0.25, 0.25]], "relaxed_in": "r²SCAN", "starting_structure": "a measured one from the Crystallography Open Database"}, "ground_state": {"method": "r²SCAN", "program": "our DFT code", "energy_above_hull_meV_per_atom": 0, "magnetic_order": "none"}, "notes_on_the_results": {"notes": ["VASP then ran DD-RSH-CAM on three of the defect's structures and on the perfect cell, with the atoms held. Those are the states that were stable in r²SCAN or might become so, and the hybrid hasn't tested any other charge. The valence-band top is the perfect cell's highest level, moved by r²SCAN's step from its k-point to the true top, and the gap of 12.5 eV is DD-RSH-CAM's by our DFT code. DD-RSH-CAM's share of exact exchange falls from 100% at short range to 44% at long range, which is the inverse of the crystal's electronic permittivity, and is half way between at 0.3 Å.", "The study in r²SCAN has these doubts. A charge more negative than 0 would be unusual for this defect, and isn't counted. Whether a charge more negative than 0 is stable isn't known, since that turns on an energy that this method can't give. The hybrid ran only on its structures, so a level beside a charge of −1 isn't settled here either.", "As the Fermi level rises through the gap, the defect's charge seems to go from +1 to 0, then −1. (+1/0) lies 10.60 eV above the valence-band top and 1.86 eV below the conduction-band bottom. (0/−1) isn't settled, and came out 11.78 eV above the valence-band top and 0.69 eV below the conduction-band bottom.", "Counting from the valence-band top, the study from r²SCAN's energies, in HSE06's gap of 8.8 eV, has (+1/0) at 7.73 eV; (0/−1) at 8.70 eV. That puts (+1/0) 1.03 eV and (0/−1) 0.06 eV below HSE06's conduction-band bottom. Not all of that study's levels are settled.", "At a charge of +1, it has 4 F at 1.94 to 2.27 Å. At a charge of 0, with one unpaired electron and 51% of the atoms' spin on one Li and one Ba, it has 4 F at 2.04 to 2.11 Å. At a charge of −1, it has 4 F at 2.05 to 2.13 Å.", "At a charge of −1 the defect has more electrons than its kind usually holds. The extra electrons may be trapped on the host's atoms beside it, and no run shows whether they would be lower if trapped far away."]}, "run_times": {"this_property": ["Our DFT code, r²SCAN DFPT permittivity and Born charges with their ground state (3 atoms, 6×6×6 k-mesh, further k-points of its own for the field's response): 5 s on 4 vCPUs (AMD EPYC).", "Our DFT code, RPA@r²SCAN dielectric matrix at one q-point with its ground state (3 atoms, 2×2×2 k-mesh, 533 empty bands, 150 eV screening cutoff): 3 s on 4 vCPUs (AMD EPYC).", "Our DFT code, DD-RSH-CAM single point (3 atoms, 5×5×5 k-mesh): 5 s on 16 vCPUs (AMD EPYC).", "Our DFT code, DD-RSH-CAM's screened stand-in single point with band energies (3 atoms, 5×5×5 k-mesh, bands at 2 k-points): 11 s on 16 vCPUs (AMD EPYC).", "Our DFT code, r²SCAN single point (3 atoms, 6×6×6 k-mesh): 4 s on 4 vCPUs (AMD EPYC).", "Our DFT code, HSE06 single point with band energies (3 atoms, 5×5×5 k-mesh, bands at 2 k-points): 8 s on 16 vCPUs (AMD EPYC).", "Our DFT code, r²SCAN single point with band energies (3 atoms, 7×7×7 k-mesh, bands at 4 k-points): 4 s on 4 vCPUs (AMD EPYC).", "Our DFT code, r²SCAN DFPT Γ-point phonons, permittivity and Born charges with their ground state (3 atoms, 6×6×6 k-mesh, further k-points of its own for the field's response): 9 s on 4 vCPUs (AMD EPYC).", "pydefect, finite-size charge corrections, 7 runs: 2 to 3 s each on 4 vCPUs, summing to 17 s.", "Its runs, timed or not, include those on the perfect crystal, and the semilocal search for the defect's structures."]}}